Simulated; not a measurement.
{"formula": "WMo2Se6", "space_group": "P-6m2", "property": "surface energy and band edges", "of": {"face": "(0 0 0 1)", "termination": "Se, with Mo at 1.66 Å, Se at 3.32 Å and Se at 6.55 Å beneath it as cut"}, "method": {"name": "r²SCAN+rVV10 on a slab, with HSE06 for the band edges that are marked so", "program": "dft", "known_error": "In our tests on ten faces, ionisation energies were on average 0.4 eV off in HSE06 and 0.8 in r²SCAN, and up to 1.1 and 1.7 too low (MgO), and seven faces' affinities 0.3 and 0.4 eV off on average, and up to 0.9 and 1.2; the surface energy is untested."}, "notes": ["Layers, chains or molecules can stay where the learned potential left them, with forces under the limit, so the outer atoms' moves are unsure.", "The cut breaks no bond between nearest neighbours.", "The slab is bare and stoichiometric. A learned potential (PET-OMat) chose its cut and starting positions, from which r²SCAN+rVV10 relaxed it, with its middle held. A reconstruction may have been missed.", "The values leave out spin–orbit coupling."], "caution": "The crystal's structure or ground state is in some doubt; see the notes after the results.", "values": {"surface_energy_J_per_m2": 0.13, "cleavage_energy_meV_per_A2": 16.1, "ionisation_energy_eV": 5.17, "electron_affinity_eV": 4.1, "ionisation_energy_hse06_eV": 5.32, "electron_affinity_hse06_eV": 3.85, "gap_at_face_eV": 1.07, "tensile_surface_stress_averaged_over_directions_N_per_m": 0.0, "outer_atoms_move_out_from_slab_middle_A": {"Se": 0.0}}, "structure": {"cell": {"a": 3.303, "c": 20.28}, "sites": [["W", "1a", 0, 0, 0], ["Mo", "2h", "1/3", "2/3", 0.3235], ["Se", "2g", 0, 0, 0.2417], ["Se", "2g", 0, 0, 0.4052], ["Se", "2h", "1/3", "2/3", 0.0821]], "relaxed_in": "r²SCAN+rVV10", "starting_structure": "a calculated one from the Alexandria database", "slab": {"atoms": 18, "thickness_A": 40.6, "surface_cell": {"a": 3.3, "b": 3.3, "gamma": 120.0}}}, "ground_state": {"method": "r²SCAN+rVV10", "program": "dft", "energy_above_hull_meV_per_atom": 9, "magnetic_order": "none"}, "notes_on_the_results": {"notes": ["The remaining notes are on the crystal's structure and ground state.", "At its size, the gap in r²SCAN+rVV10 is typically 20 to 40% too narrow, by our tests, and can be under half the real one."]}, "run_times": {"this_property": ["The learned potential PET-OMat, first guess at the structure, which DFT may not use (9 atoms): 7 s on 4 vCPUs (AMD EPYC).", "The learned potential PET-OMat, screening and relaxations of candidate slabs (at most 128 atoms, 15 faces): 3.9 min on 16 vCPUs (AMD EPYC).", "r²SCAN+rVV10 relaxation in a fixed cell (9 atoms, 25 k-points, cell with vacuum, 2 steps): 12 s on 4 vCPUs (Intel Xeon).", "r²SCAN+rVV10 relaxation in a fixed cell (18 atoms, 25 k-points, cell with vacuum, 2 steps): 10 s on 16 vCPUs (Intel Xeon).", "r²SCAN+rVV10 single point, 4 runs: from 9 s (9 atoms, 16 k-points, cell with vacuum) to 24 s (18 atoms, 49 k-points, cell with vacuum) on 4 vCPUs (Intel Xeon), summing to 61 s.", "r²SCAN+rVV10 single point with band energies (18 atoms, 49 k-points, bands at 19 k-points, cell with vacuum): 8 s on 16 vCPUs (AMD EPYC).", "r²SCAN+rVV10 single point with band energies, 2 runs (9 atoms, bands at 1 k-point): 9 s (49 k-points) and 14 s (128 k-points) on 4 vCPUs (Intel Xeon).", "HSE06 single point with band energies (9 atoms, 128 k-points, bands at 3 k-points): 48 s on 16 vCPUs (AMD EPYC).", "HSE06 single point (9 atoms, 16 k-points, cell with vacuum): 15 s on 16 vCPUs (Intel Xeon).", "Together these used 90 vCPU-minutes."]}}